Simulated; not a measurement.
{"formula": "C4H2KN5O6", "space_group": "P2_1/c", "property": "band gap under pressure", "method": {"name": "r²SCAN+rVV10, from cells of slightly less and more volume with the shape and atoms relaxed, at 0 K", "program": "dft", "known_error": "In our tests of r²SCAN on nine mostly stiff crystals without moments, the gap's dE/d ln V was on average 1.0 eV from the measured one and its dE/dP 7 meV per GPa, though a soft crystal's error per GPa can be many times that."}, "notes": ["The remaining notes are on the crystal's structure and ground state.", "The gap in r²SCAN+rVV10 is typically 20 to 30% too narrow, by our tests."], "structure": {"cell": {"a": 7.799, "b": 7.685, "c": 13.489, "beta": 96.31}, "sites": [["K", "4e", 0.2165, 0.0663, 0.0848], ["C", "4e", 0.0736, 0.5493, 0.1428], ["C", "4e", 0.2574, 0.5721, 0.1655], ["C", "4e", 0.3563, 0.5754, 0.2602], ["C", "4e", 0.3819, 0.5993, 0.1011], ["O", "4e", 0.0615, 0.7357, 0.5297], ["O", "4e", 0.0913, 0.2114, 0.7178], ["O", "4e", 0.1501, 0.5258, 0.364], ["O", "4e", 0.161, 0.5879, 0.8013], ["O", "4e", 0.1807, 0.1406, 0.4468], ["O", "4e", 0.4062, 0.5987, 0.4296], ["N", "4e", 0.0055, 0.589, 0.8123], ["N", "4e", 0.02, 0.1543, 0.4247], ["N", "4e", 0.3004, 0.566, 0.3568], ["N", "4e", 0.4646, 0.1119, 0.3424], ["N", "4e", 0.4761, 0.0977, 0.2455], ["H", "4e", 0.3694, 0.6123, 0.0212], ["H", "4e", 0.3439, 0.1178, 0.3666]], "relaxed_in": "r²SCAN+rVV10", "starting_structure": "a measured one from the Crystallography Open Database"}, "values": {"gap_slope_with_pressure_meV_per_GPa": -105, "gap_slope_with_log_volume_eV": 1.98, "least_direct_gap_slope_with_log_volume_eV": 1.56, "hydrostatic_bulk_modulus_GPa": 18.9}, "ground_state": {"method": "r²SCAN+rVV10", "program": "dft", "energy_above_hull_meV_per_atom": 688, "band_gap_eV": 2.05, "magnetic_order": "none"}, "notes_on_the_results": {"notes": ["With 2% less and more volume (steps of 0.02 in ln V), and the shape and atoms relaxed, the pressure changes by +0.41 and −0.35 GPa, which is a bulk modulus of 18.9 GPa. Each 1% of volume changes a by 0.10%, b by 0.83% and c by 0.06%, and the angles too.", "The r²SCAN+rVV10 gap changes by −40 meV when squeezed and by +39 meV when stretched, so dE/d ln V is 1.98 eV and dE/dP is −105.0 meV per GPa.", "The least direct gap changes by −35 meV when squeezed and by +28 meV when stretched, so its dE/d ln V is 1.56 eV and its dE/dP is −82.9 meV per GPa."]}, "run_times": {"this_property": ["r²SCAN+rVV10 relaxation in a fixed cell, 9 runs (72 atoms, 60 k-points): from 52 s (5 steps) to 3.9 min (10 steps) on 16 vCPUs, summing to 19 min.", "r²SCAN+rVV10 single point with band energies, 3 runs (72 atoms, 12 k-points): from 19 s (bands at 24 k-points) to 25 s (bands at 23 k-points) on 16 vCPUs (Intel Xeon), summing to 63 s.", "Together these used 5.5 vCPU-hours."]}}